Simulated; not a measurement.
{"formula": "EuNi5In", "space_group": "R-3m", "property": "Bader charges", "method": {"name": "r²SCAN, with Bader's analysis of the density", "program": "our DFT code", "known_error": "In our tests on over 100 crystals, our DFT code's and VASP's mean charges of an element differed by 0.01 e in the median, and by about 0.3 e at most, in perchlorates, where our DFT code's match a calculation with all the electrons."}, "notes": ["Sites are numbered by element in the order of the structure's list, and are given only where an element's atoms differ by 0.05 e or more.", "A Bader charge is not an oxidation state: in a salt it's usually smaller, and in an alloy it also counts how the atoms share the space.", "Our own script averages the atoms' charges, and gives any maximum of the density on a bond between two like atoms of a non-metal or metalloid to those atoms.", "Electrons between the atoms, as in an electride, count as an atom's unless the density has a maximum there.", "The remaining notes are on the crystal's structure and ground state.", "r²SCAN puts Eu's filled 4f levels too high, which narrows the gap of a compound of divalent Eu or closes it, and its volume can be 5% too small. It also binds trivalent Eu too weakly, by about 0.6 eV for each Eu atom beyond its usual error, in our test against measurement.", "r²SCAN can give a metal moments that are too large, or that the real one lacks, and can choose the wrong order."], "structure": {"cell": {"a": 4.88, "c": 29.474}, "sites": [["Eu", "3a", 0, 0, 0], ["Eu", "3b", 0, 0, 0.5], ["Ni", "6c", 0, 0, 0.1662], ["Ni", "6c", 0, 0, 0.3001], ["Ni", "18h", 0.1659, 0.8341, 0.9007], ["In", "6c", 0, 0, 0.3896]], "relaxed_in": "r²SCAN", "starting_structure": "a measured one from the Crystallography Open Database"}, "values": {"mean_charges_e": {"Eu": 1.29, "Ni": -0.31, "In": 0.25}, "charges_of_unlike_sites_e": {"Ni1": -0.23, "Ni2": -0.44, "Ni3": -0.29}, "mean_basin_volumes_Å3": {"Eu": 16.9, "Ni": 13.2, "In": 18.2}}, "ground_state": {"method": "r²SCAN", "program": "our DFT code", "energy_above_hull_meV_per_atom": 8, "magnetic_order": "ferrimagnetic"}, "run_times": {"this_property": ["Our DFT code, r²SCAN single point with Bader charges (14 atoms, 400 k-points, spin-polarised): 32 s on 16 vCPUs (AMD EPYC)."]}}